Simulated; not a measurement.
{"formula": "Na4RaSb2", "space_group": "R-3m", "property": "refractive index and optical absorption", "method": {"name": "r²SCAN+rVV10 by independent particles, moved to HSE06's gap, without excitons, local fields, phonons or spin–orbit coupling", "program": "dft", "known_error": "In our tests on 54 crystals with direct gaps over 1.2 eV, it missed the refractive index measured below the gap by 3% on average, while Abbe numbers were about a quarter too high, and absorption near the edge was often only half the measured."}, "notes": ["The onsets share the error of HSE06's gap. In our tests on 150 semiconductors to which it gave 1 to 4 eV, HSE06 missed the measured gap by 0.3 eV on average, and was up to about 1 eV too narrow in ionic ones.", "The remaining notes are on the crystal's structure and ground state.", "Nearly all the compounds of Ra from which the hull is built are copies of like elements' compounds, so a missing competing phase is likelier than usual.", "The gap in r²SCAN+rVV10 is typically 20 to 30% too narrow, by our tests.", "With spin–orbit coupling a gap in r²SCAN+rVV10 is usually too narrow, so it needn't be nearer the real one than the gap without."], "caution": "Some of these results are doubtful; see the notes after them.", "values": {"refractive_index_at_long_wavelengths": 2.87, "electronic_permittivity": 8.26, "refractive_index_at_589_nm": 4.11, "refractive_index_at_589_nm_by_polarisation": {"across c": 4.08, "along c": 4.19}, "birefringence_at_long_wavelengths": 0.064, "birefringence_at_589_nm": 0.109, "abbe_number": null, "onset_of_direct_absorption_at_1_per_μm_eV": 1.31, "onset_above_band_gap_eV": 0.04, "onset_of_direct_absorption_at_10_per_μm_eV": 2.08, "direct_absorption_at_589_nm_per_μm": 12, "efficiency_of_an_ideal_solar_cell_0.5_μm_thick_by_direct_absorption_percent": 31.1}, "structure": {"cell": {"a": 5.29, "c": 27.844}, "sites": [["Na", "6c", 0, 0, 0.1377], ["Na", "6c", 0, 0, 0.4232], ["Ra", "3a", 0, 0, 0], ["Sb", "6c", 0, 0, 0.2516]], "relaxed_in": "r²SCAN+rVV10", "starting_structure": "a guess, made by putting other elements into another crystal's structure, with its cell estimated from like compounds, by learned potentials and a fit to DFT's volumes"}, "ground_state": {"method": "r²SCAN+rVV10", "program": "dft", "energy_above_hull_meV_per_atom": 4, "magnetic_order": "none"}, "notes_on_the_results": {"notes": ["Every transition is moved up by 0.05 eV, which makes the least direct gap 1.27 eV, as in HSE06. That is also its band gap.", "The transition across r²SCAN+rVV10's least direct gap, at Γ, is allowed: its Kane energy 2|p|²/m is 8.73 eV, as a mean over polarisations (7.4 across c and 11 along c). That is summed over the 3 transitions within about 0.03 eV of the lowest.", "The polarisations' onsets lie close together: their spread, from where one reaches 1 per μm to where all do, is 0.03 eV.", "Up to 8 eV, the mean ε₂, smoothed by 0.1 eV, has peaks of 13 at 2.7 eV, 11 at 3.3 eV and 8.6 at 4.6 eV.", "Light of 589 nm lies above the direct gap, so the index there is the real part of a complex one, which we haven't tested and which can change fast with the wavelength. The mean index doesn't rise from 656 nm to 486, where it is 3.58 and 3.47, so it has no Abbe number.", "Sunlight (AM1.5G) offers 36.9 mA/cm² above the band gap of 1.27 eV, of which a film 500 nm thick on a mirror, with no reflection at its front, absorbs 34.9. With only the radiative loss of a perfect absorber with that gap, a film's efficiency would be 31.1%.", "Spin–orbit coupling, which is left out, narrows the least direct gap by 0.22 eV, and may move the onsets by as much."]}, "run_times": {"this_property": ["HSE06 single point with band energies (7 atoms, 64 k-points, bands at 2 k-points): 50 s on 16 vCPUs (Intel Xeon).", "r²SCAN+rVV10 single point with independent-particle optics, 2 runs (7 atoms, 81 k-points): 25 s (1 k-point for the optics, 17 empty bands) and 5.7 min (45 empty bands, k·p interpolation between the k-points) on 4 vCPUs (Intel Xeon).", "Together these used 38 vCPU-minutes."]}}